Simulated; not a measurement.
{"formula": "Er2(SO4)3", "space_group": "Pbcn", "property": "electric field gradients and quadrupole couplings", "method": {"name": "r²SCAN", "program": "our DFT code", "known_error": "In our tests on 74 crystals, 83 quadrupole couplings of various elements lay typically 10% from the measured ones, and within 25% four times in five, though small ones can be far off."}, "notes": ["The gradients are for atoms at rest. Vzz is the tensor's principal value of largest size. A coupling is the size of eQVzz/h, for the isotope's tabulated quadrupole moment Q (Stone, IAEA, INDC(NDS)-0833, 2021). A site's number counts its element's sites in the structure's order.", "Any hyperfine field from the 4f moments of Er is left out.", "The remaining notes are on the crystal's structure and ground state.", "Er is calculated as trivalent, with its 4f electrons held in the core, so their moment and levels are left out. Its PAW file is pslibrary's, regenerated with an added f projector that was set by agreement with VASP.", "The gap in r²SCAN is usually too narrow, but the 4f levels that are left out, above all Pr's and Tb's, can really lie inside a wide gap, and make the real one narrower still."], "caution": "Some of these results are doubtful; see the notes after them.", "values": {"sites": {"Er": {"Vzz_1e21_V_per_m2": null}, "S1": {"Vzz_1e21_V_per_m2": 0.48, "asymmetry": 0.03, "isotope": "33S", "quadrupole_coupling_size_MHz": 0.801, "highest_NQR_line_MHz": 0.4}, "S2": {"Vzz_1e21_V_per_m2": 0.6, "asymmetry": 0.86, "isotope": "33S", "quadrupole_coupling_size_MHz": 1.01, "highest_NQR_line_MHz": 0.562}, "O1": {"Vzz_1e21_V_per_m2": 14.0, "asymmetry": 0.0, "Vzz_axis": "towards a neighbouring S", "isotope": "17O", "quadrupole_coupling_size_MHz": 8.68, "highest_NQR_line_MHz": 2.6}, "O2": {"Vzz_1e21_V_per_m2": 14.0, "asymmetry": 0.01, "Vzz_axis": "towards a neighbouring S", "isotope": "17O", "quadrupole_coupling_size_MHz": 8.67, "highest_NQR_line_MHz": 2.6}, "O3": {"Vzz_1e21_V_per_m2": 14.0, "asymmetry": 0.02, "Vzz_axis": "towards a neighbouring S", "isotope": "17O", "quadrupole_coupling_size_MHz": 8.64, "highest_NQR_line_MHz": 2.59}, "O4": {"Vzz_1e21_V_per_m2": 13.9, "asymmetry": 0.04, "Vzz_axis": "towards a neighbouring S", "isotope": "17O", "quadrupole_coupling_size_MHz": 8.61, "highest_NQR_line_MHz": 2.58}, "O5": {"Vzz_1e21_V_per_m2": 13.9, "asymmetry": 0.02, "Vzz_axis": "towards a neighbouring S", "isotope": "17O", "quadrupole_coupling_size_MHz": 8.61, "highest_NQR_line_MHz": 2.58}, "O6": {"Vzz_1e21_V_per_m2": 13.9, "asymmetry": 0.02, "Vzz_axis": "towards a neighbouring S", "isotope": "17O", "quadrupole_coupling_size_MHz": 8.63, "highest_NQR_line_MHz": 2.59}}}, "structure": {"cell": {"a": 12.711, "b": 9.167, "c": 9.251}, "sites": [["Er", "8d", 0.1178, 0.2506, 0.0372], ["S", "4c", 0, 0.5332, 0.25], ["S", "8d", 0.146, 0.1056, 0.3873], ["O", "8d", 0.0406, 0.1627, 0.4208], ["O", "8d", 0.0575, 0.3738, 0.8524], ["O", "8d", 0.076, 0.4411, 0.172], ["O", "8d", 0.1473, 0.0538, 0.9059], ["O", "8d", 0.1736, 0.1407, 0.2366], ["O", "8d", 0.2228, 0.1724, 0.4863]], "relaxed_in": "r²SCAN", "starting_structure": "a calculated one from the Materials Project"}, "ground_state": {"method": "r²SCAN", "program": "our DFT code", "energy_above_hull_meV_per_atom": 0, "magnetic_order_without_4f_moments": "none"}, "notes_on_the_results": {"notes": ["In 10²¹ V/m², Vzz comes out as +4.67 (asymmetry 0.34) at Er. That isn't given as a value, since the 4f electrons are frozen as a round shell, which leaves out their own gradient.", "By Löwdin's projections, O1's p orbital along the axis of Vzz holds 1.45 electrons, and the two across it 1.79 each on average; O2's p orbital along the axis of Vzz holds 1.45 electrons, and the two across it 1.79 each on average; O3's p orbital along the axis of Vzz holds 1.45 electrons, and the two across it 1.79 each on average. These counts move charge from anions to cations, so they compare only between sites with like neighbours, and to about 0.03 electron. In our tests such counts followed large changes of a gradient, but not always those of about 10%.", "Where the asymmetry is near 1, Vzz's sign and axis say little."]}, "run_times": {"this_property": ["Our DFT code, r²SCAN single point with electric field gradients (68 atoms, 36 k-points): 44 s on 16 vCPUs (AMD EPYC).", "Our DFT code, r²SCAN single point (68 atoms, 36 k-points): 56 s on 16 vCPUs (AMD EPYC).", "Together these used 27 vCPU-minutes."]}}